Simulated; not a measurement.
{"formula": "Na2LiGaAs2", "space_group": "Cmce", "property": "surface energy and band edges", "of": {"face": "(0 1 0)", "termination": "Na, with As at 0.98 Å beneath it as cut"}, "method": {"name": "r²SCAN on a slab, with HSE06 for the band edges that are marked so", "program": "dft", "known_error": "In our tests on ten faces, ionisation energies were on average 0.4 eV off in HSE06 and 0.8 in r²SCAN, and up to 1.1 and 1.7 too low (MgO), and seven faces' affinities 0.3 and 0.4 eV off on average, and up to 0.9 and 1.2; the surface energy is untested."}, "notes": ["The cut breaks 11.3 Na–As (3.01 to 3.04 Å) bonds per nm², for the two new faces together.", "The slab is bare and stoichiometric. A learned potential (PET-OMat) chose its cut and starting positions, from which r²SCAN relaxed it, with its middle held. A reconstruction may have been missed.", "The remaining notes are on the crystal's structure and ground state.", "The gap in r²SCAN is typically 20 to 30% too narrow, by our tests."], "structure": {"cell": {"a": 12.007, "b": 13.967, "c": 5.879}, "sites": [["Na", "8e", 0.25, 0.1774, 0.25], ["Na", "8f", 0, 0.1758, 0.7204], ["Li", "8d", 0.3805, 0, 0], ["Ga", "8d", 0.1317, 0, 0], ["As", "8e", 0.25, 0.3931, 0.25], ["As", "8f", 0, 0.1065, 0.2176]], "relaxed_in": "r²SCAN", "starting_structure": "a measured one from the Crystallography Open Database", "slab": {"atoms": 72, "thickness_A": 20.9, "surface_cell": {"a": 5.88, "b": 12.01, "gamma": 90.0}}}, "values": {"surface_energy_J_per_m2": 0.27, "ionisation_energy_eV": 2.77, "electron_affinity_eV": 1.44, "ionisation_energy_hse06_eV": 2.96, "electron_affinity_hse06_eV": 1.46, "gap_at_face_eV": 1.33, "tensile_surface_stress_averaged_over_directions_N_per_m": 0.5, "outer_atoms_move_out_from_slab_middle_A": {"Na": -0.09}}, "ground_state": {"method": "r²SCAN", "program": "dft", "energy_above_hull_meV_per_atom": 0, "magnetic_order": "none"}, "run_times": {"this_property": ["The learned potential PET-OMat, first guess at the structure, which DFT may not use (24 atoms): 12 s on 4 vCPUs (AMD EPYC).", "The learned potential PET-OMat, screening and relaxations of candidate slabs, 3 runs (at most 128 atoms): from 62 s (1 face) to 5.0 min (13 faces) on 16 vCPUs (AMD EPYC), summing to 7.5 min.", "r²SCAN relaxation in a fixed cell, 10 runs (cell with vacuum): from 15 s (48 atoms, 6 k-points, 4 steps) to 2.7 min (120 atoms, 3 k-points, 5 steps) on 16 vCPUs (Intel Xeon), summing to 9.4 min.", "r²SCAN single point, 14 runs (cell with vacuum): from 25 s (48 atoms, 6 k-points) to 3.1 min (120 atoms, 8 k-points) on 16 vCPUs (Intel Xeon), summing to 18 min.", "r²SCAN single point, 4 runs: from 33 s (24 atoms, 32 k-points) to 55 s (48 atoms, 3 k-points, cell with vacuum) on 4 vCPUs (Intel Xeon), summing to 2.9 min.", "r²SCAN single point with band energies, 5 runs (cell with vacuum): from 1.9 min (72 atoms, 8 k-points, bands at 18 k-points) to 12 min (120 atoms, 8 k-points, bands at 13 k-points) on 16 vCPUs (Intel Xeon), summing to 27 min.", "r²SCAN single point with band energies, 2 runs (24 atoms, bands at 1 k-point): 25 s (16 k-points) and 33 s (45 k-points) on 4 vCPUs (Intel Xeon).", "HSE06 single point with band energies (24 atoms, 45 k-points, bands at 2 k-points): 58 s on 32 vCPUs (Intel Xeon).", "HSE06 single point, 5 runs (cell with vacuum): from 2.2 min (48 atoms, 3 k-points) to 7.9 min (72 atoms, 3 k-points) on 16 vCPUs (Intel Xeon), summing to 23 min.", "Together these used 23 vCPU-hours.", "These runs were for 5 cuts of its faces together."]}}